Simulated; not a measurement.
{"formula": "Y2Te4SO14", "space_group": "P-1", "property": "orbital make-up of the electronic states", "method": {"name": "r²SCAN, with Löwdin's projections of the states", "program": "our DFT code", "known_error": "In our tests on 61 crystals, our DFT code and VASP agreed within 0.05 eV on a centre and 1 point on a share nine times in ten, but another choice of orbitals often changes a share by 10 to 60% of itself, and typically moves a centre by 0.1 eV, or by 0.3 for an early metal's d and 0.7 for a metal's p."}, "notes": ["Our DFT code projects the states on free atoms' orbitals, made orthogonal by Löwdin's method, and our own script averages over energy, so counts and shares are approximate.", "A shell's centre is the mean energy of the middle 80% of its filled states, over all its element's atoms, and its marks are the means around their 10% and 90% points. Its count includes its share of the bonds, so a formally empty shell has one too.", "What a shell has below the lowest energy that is counted, as in the 2s bands of N, O and F, is left out, so its count can be short.", "Energies are from the valence-band top, and states are counted down to −12 eV, or −17 for Te 5s. A shell may have gaps between its marks, so its centre is a mean and needn't be a level. Weight in a distant band can pull a mark far out, and the centre too.", "The shares of the highest filled and the lowest empty state are means over any states that are degenerate with them. Those within 0.3 eV can differ, since a flatter band nearby can outweigh that state.", "The rest of the states lies in shells that aren't named, such as most elements' outer s, or in no orbital, as between the atoms. Most metals' empty p shells aren't projected on, so their neighbours' counts and shares take in part of that weight.", "The d shell of Y is wide enough to take in part of the neighbours' states, so its weight in the filled states can be too high.", "These states are calculated without spin–orbit coupling, which would split Te 5p.", "The remaining notes are on the crystal's structure and ground state.", "The gap in r²SCAN is typically 20 to 30% too narrow, by our tests."], "values": {"filled_shells": {"Y 4d": {"electrons_per_atom": 1.1, "centre_eV": -3.13, "lower_mark_eV": -6.4, "upper_mark_eV": -1.1}, "Te 5s": {"electrons_per_atom": 1.4, "centre_eV": -7.85, "lower_mark_eV": -10.4, "upper_mark_eV": -0.8}, "Te 5p": {"electrons_per_atom": 1.9, "centre_eV": -4.04, "lower_mark_eV": -6.6, "upper_mark_eV": -1.0}, "S 3p": {"electrons_per_atom": 1.2, "centre_eV": -6.19, "lower_mark_eV": -6.6, "upper_mark_eV": -3.5}, "O 2p": {"electrons_per_atom": 5.0, "centre_eV": -2.56, "lower_mark_eV": -6.2, "upper_mark_eV": -0.6}}, "shares_within_0.3_eV_of_the_valence_band_top_percent": {"O 2p": 80, "Te 5s": 9, "Te 5p": 8, "Y 4d": 1, "the rest": 2}, "shares_within_0.3_eV_of_the_conduction_band_bottom_percent": {"Te 5p": 60, "O 2p": 19, "Y 4d": 4, "Te 5s": 1, "the rest": 16}, "shares_of_the_highest_filled_state_percent": {"O 2p": 77, "Te 5p": 10, "Te 5s": 10, "Y 4d": 1, "the rest": 2}, "shares_of_the_lowest_empty_state_percent": {"Te 5p": 60, "O 2p": 18, "Y 4d": 5, "Te 5s": 1, "the rest": 16}}, "structure": {"cell": {"a": 6.834, "b": 9.37, "c": 9.928, "alpha": 90.16, "beta": 72.75, "gamma": 88.7}, "sites": [["Y", "2i", 0.1302, 0.1963, 0.4204], ["Y", "2i", 0.2535, 0.9787, 0.7196], ["Te", "2i", 0.1251, 0.2525, 0.0432], ["Te", "2i", 0.265, 0.897, 0.2145], ["Te", "2i", 0.4274, 0.6364, 0.8576], ["Te", "2i", 0.4435, 0.6958, 0.4586], ["S", "2i", 0.0195, 0.4534, 0.7155], ["O", "2i", 0.0224, 0.9242, 0.3673], ["O", "2i", 0.0256, 0.3797, 0.5827], ["O", "2i", 0.084, 0.4041, 0.2814], ["O", "2i", 0.0842, 0.1225, 0.1941], ["O", "2i", 0.0936, 0.6276, 0.1603], ["O", "2i", 0.1786, 0.114, 0.9047], ["O", "2i", 0.2216, 0.8098, 0.563], ["O", "2i", 0.2262, 0.7815, 0.8811], ["O", "2i", 0.233, 0.4756, 0.7182], ["O", "2i", 0.359, 0.1643, 0.562], ["O", "2i", 0.3942, 0.7342, 0.2794], ["O", "2i", 0.4049, 0.0278, 0.2927], ["O", "2i", 0.4224, 0.2544, 0.0443], ["O", "2i", 0.4382, 0.3177, 0.329]], "relaxed_in": "r²SCAN", "starting_structure": "a calculated one from the Open Quantum Materials Database"}, "ground_state": {"method": "r²SCAN", "program": "our DFT code", "energy_above_hull_meV_per_atom": 0, "magnetic_order": "none"}, "run_times": {"this_property": ["Our DFT code, r²SCAN single point with density of states (42 atoms, 36 k-points, 324-point k-mesh for the density of states): 3.2 min on 16 vCPUs (AMD EPYC)."]}}